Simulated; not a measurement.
{"formula": "Ni4CuSb", "space_group": "C2/m", "property": "orbital make-up of the electronic states", "method": {"name": "r²SCAN, with Löwdin's projections of the states", "program": "our DFT code", "known_error": "In our tests on 61 crystals, our DFT code and VASP agreed within 0.05 eV on a centre and 1 point on a share nine times in ten, but another choice of orbitals often changes a share by 10 to 60% of itself, and typically moves a centre by 0.1 eV, or by 0.3 for an early metal's d and 0.7 for a metal's p."}, "notes": ["Our DFT code projects the states on free atoms' orbitals, made orthogonal by Löwdin's method, and our own script averages over energy, so counts and shares are approximate.", "A shell's centre is the mean energy of the middle 80% of its filled states, over all its element's atoms, and its marks are the means around their 10% and 90% points. Its count includes its share of the bonds, so a formally empty shell has one too.", "Energies are from the Fermi level, and states are counted down to −12 eV, or −17 for Sb 5s and Sb 5p. A shell may have gaps between its marks, so its centre is a mean and needn't be a level. Weight in a distant band can pull a mark far out, and the centre too.", "Densities of states are of both spins, and are converged to about 5%, except beside narrow peaks and in dips. Those at the Fermi level are averaged over about 0.1 eV, so beside a steep edge they take in its tail.", "The rest of the states lies in shells that aren't named, such as most elements' outer s, or in no orbital, as between the atoms. Most metals' empty p shells aren't projected on, so their neighbours' counts and shares take in part of that weight.", "These states are calculated without spin–orbit coupling, which would split Sb 5p."], "structure": {"cell": {"a": 8.072, "b": 3.616, "c": 5.23, "beta": 108.79}, "sites": [["Ni", "4i", 0.3294, 0, 0.1554], ["Ni", "4i", 0.3346, 0, 0.6787], ["Cu", "2a", 0, 0, 0], ["Sb", "2c", 0, 0, 0.5]], "relaxed_in": "r²SCAN", "starting_structure": "a calculated one from the Alexandria database"}, "values": {"filled_shells": {"Ni 3d": {"electrons_per_atom": 9.0, "centre_eV": -1.74, "lower_mark_eV": -3.7, "upper_mark_eV": -0.5}, "Cu 3d": {"electrons_per_atom": 9.7, "centre_eV": -3.32, "lower_mark_eV": -4.5, "upper_mark_eV": -1.6}, "Sb 5s": {"electrons_per_atom": 1.6, "centre_eV": -11.07, "lower_mark_eV": -12.5, "upper_mark_eV": -4.7}, "Sb 5p": {"electrons_per_atom": 3.6, "centre_eV": -5.37, "lower_mark_eV": -7.4, "upper_mark_eV": -2.1}}, "states_at_the_fermi_level_per_eV_per_atom": 0.63, "mean_states_per_eV_per_atom_in_ranges_from_the_fermi_level": {"−1.5 to 0 eV": 1.91, "−0.3 to 0 eV": 0.9, "0 to 0.3 eV": 0.56, "0 to 1.5 eV": 0.43}, "shares_at_the_fermi_level_percent": {"Ni 3d": 76, "Sb 5p": 7, "Cu 3d": 4, "Sb 5s": 2, "the rest": 10}, "states_at_the_fermi_level_per_eV_per_atom_of_its_element": {"Ni 3d": 0.72, "Cu 3d": 0.15, "Sb 5s": 0.081, "Sb 5p": 0.28}}, "ground_state": {"method": "r²SCAN", "program": "our DFT code", "energy_above_hull_meV_per_atom": 81, "magnetic_order": "none"}, "notes_on_the_results": {"notes": ["Within 1.5 eV of the Fermi level the density of states, per eV and atom and averaged over about 0.1 eV, is highest (3.14) at −0.55 eV. It stays above half of that from −2.78 to −0.33 eV, which reaches beyond those 1.5 eV. Within 1.5 eV of the Fermi level it is lowest (0.29) at the upper end of that range."]}, "run_times": {"this_property": ["Our DFT code, r²SCAN single point with density of states (6 atoms, 847 k-points, 5,200-point k-mesh for the density of states): 33 s on 16 vCPUs (AMD EPYC)."]}}